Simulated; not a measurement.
{"formula": "Ca2BiF", "space_group": "P2_1/c", "property": "phonon spectrum", "method": {"name": "harmonic phonons by finite displacements in r²SCAN+rVV10", "program": "The DFT code for the forces and phonopy 4.13 for the interpolation, with our own scripts for the force constants and sums", "known_error": "In our tests of r²SCAN on insulators without moments, the highest optical frequency at Γ, without any longitudinal shift, was typically 1.3% from the measured one (91 crystals) and the entropy at 298 K 1.2% (62), with nine in ten within about 6 and 4%, but one soft polar mode was 30% too low."}, "notes": ["The force constants are from frozen waves at 8 distinct wavevectors, on a superlattice that is at least 13 Å across.", "The LO–TO splitting is from Born charges and ε∞ found by perturbation theory with r²SCAN.", "The optical frequencies at Γ are without the shift of the longitudinal modes.", "The sums over the modes are given whether or not the crystal survives to each temperature, and leave out anharmonicity and thermal expansion.", "An instability between the calculated wavevectors could be missed, as could a weak one to a uniform strain.", "The Debye temperature is that of a Debye spectrum with the same mean frequency, and can lie far from the usual one, which rests on the sound waves.", "The dispersion's lines are in the reciprocal axes of the conventional cell, and run from Γ up to the wave that doubles the primitive cell. A point with * is interpolated, which is least sure for the lowest branches, and can make a real mode imaginary. At ζ = 0 the longitudinal modes have their shift for that direction.", "Wavevectors q are in the reciprocal axes of the conventional cell.", "The vibrations are calculated without spin–orbit coupling, which can shift them with such heavy atoms.", "The remaining notes are on the crystal's structure and ground state.", "Without spin–orbit coupling, the gap in r²SCAN+rVV10 of a compound of Pb, Bi or Po can be far wider than the real one, as it is in PbTe and Bi₂Te₃.", "With spin–orbit coupling a gap in r²SCAN+rVV10 is usually too narrow, so it needn't be nearer the real one than the gap without."], "values": {"has_imaginary_modes": false, "highest_frequency_cm-1": 379, "optical_frequencies_at_gamma_cm-1": [38, 55, 56, 59, 61, 62, 67, 68, 71, 72, 88, 91, 93, 102, 108, 121, 126, 134, 134, 138, 144, 151, 153, 160, 170, 175, 180, 185, 193, 223, 246, 255, 268, 270, 281, 281, 283, 293, 297, 301, 333, 334, 345, 369, 369], "highest_longitudinal_frequency_at_gamma_cm-1": 370, "frequencies_at_zone_boundary_cm-1": {"q = (1/2, 0, 0)": [27, 30, 34, 48, 55, 56, 61, 62, 66, 70, 71, 77, 77, 78, 88, 94, 102, 116, 121, 121, 125, 134, 136, 138, 144, 149, 168, 169, 178, 181, 183, 211, 220, 245, 249, 270, 274, 281, 283, 294, 294, 302, 304, 333, 345, 359, 369, 370], "q = (0, 0, 1/2)": [42, 42, 45, 45, 52, 52, 58, 58, 68, 68, 84, 84, 85, 85, 96, 96, 113, 113, 134, 134, 137, 137, 149, 149, 157, 157, 163, 163, 175, 175, 199, 199, 223, 223, 254, 254, 279, 279, 284, 284, 293, 293, 324, 324, 332, 332, 371, 371], "q = (1/2, 1/2, 0)": [43, 43, 54, 54, 61, 61, 63, 63, 69, 69, 74, 74, 84, 84, 92, 92, 113, 113, 121, 121, 127, 127, 139, 139, 156, 156, 168, 168, 175, 175, 209, 209, 214, 214, 267, 267, 276, 276, 284, 284, 296, 296, 311, 311, 351, 351, 372, 372], "q = (0, 1/2, 0)": [43, 43, 52, 52, 55, 55, 60, 60, 68, 68, 75, 75, 83, 83, 92, 92, 119, 119, 120, 120, 134, 134, 138, 138, 150, 150, 163, 163, 177, 177, 210, 210, 226, 226, 268, 268, 272, 272, 284, 284, 290, 290, 308, 308, 354, 354, 370, 370], "q = (0, 1/2, 1/2)": [45, 45, 53, 53, 60, 60, 67, 67, 75, 75, 77, 77, 85, 85, 87, 87, 123, 123, 132, 132, 142, 142, 144, 144, 152, 152, 164, 164, 195, 195, 199, 199, 229, 229, 252, 252, 283, 283, 283, 283, 304, 304, 305, 305, 345, 345, 375, 375], "q = (1/2, 0, 1/2)": [46, 46, 52, 52, 55, 55, 61, 61, 70, 70, 81, 81, 88, 88, 89, 89, 117, 117, 127, 127, 139, 139, 142, 142, 157, 157, 167, 167, 176, 176, 195, 195, 220, 220, 258, 258, 281, 281, 286, 286, 289, 289, 324, 324, 336, 336, 373, 373], "q = (1/2, 1/2, 1/2)": [48, 48, 51, 51, 62, 62, 65, 65, 79, 79, 80, 80, 83, 83, 89, 89, 117, 117, 118, 118, 142, 142, 158, 158, 160, 160, 168, 168, 189, 189, 197, 197, 224, 224, 245, 245, 280, 280, 284, 284, 308, 308, 310, 310, 348, 348, 379, 379]}, "dispersion_cm-1": {"(ζ, 0, 0)": {"ζ = 0": [0, 0, 0, 38, 55, 56, 59, 61, 62, 67, 68, 71, 72, 88, 91, 93, 103, 108, 121, 126, 134, 138, 139, 143, 153, 160, 162, 170, 179, 180, 185, 193, 223, 246, 255, 268, 270, 281, 283, 293, 294, 297, 306, 334, 345, 360, 369, 369], "ζ = 1/4*": [16, 21, 36, 44, 50, 55, 59, 61, 62, 68, 70, 73, 73, 88, 89, 91, 103, 111, 121, 123, 132, 134, 138, 145, 147, 150, 166, 170, 178, 181, 184, 202, 221, 248, 251, 269, 272, 281, 283, 294, 294, 299, 305, 333, 345, 359, 369, 370], "ζ = 1/2": [27, 30, 34, 48, 55, 56, 61, 62, 66, 70, 71, 77, 77, 78, 88, 94, 102, 116, 121, 121, 125, 134, 136, 138, 144, 149, 168, 169, 178, 181, 183, 211, 220, 245, 249, 270, 274, 281, 283, 294, 294, 302, 304, 333, 345, 359, 369, 370]}, "(0, ζ, 0)": {"ζ = 0": [0, 0, 0, 38, 55, 56, 59, 61, 62, 67, 68, 71, 73, 88, 91, 93, 102, 108, 126, 134, 134, 136, 138, 151, 153, 155, 160, 170, 175, 180, 193, 193, 223, 253, 255, 268, 271, 281, 281, 283, 293, 297, 301, 333, 334, 369, 369, 370], "ζ = 1/4*": [26, 28, 42, 46, 56, 58, 59, 61, 65, 66, 72, 73, 74, 89, 89, 93, 103, 108, 129, 131, 134, 136, 137, 146, 147, 155, 159, 171, 174, 181, 191, 206, 223, 246, 262, 268, 270, 276, 283, 283, 290, 297, 300, 322, 343, 364, 369, 371], "ζ = 1/2": [43, 43, 52, 52, 55, 55, 60, 60, 68, 68, 75, 75, 83, 83, 92, 92, 119, 119, 120, 120, 134, 134, 138, 138, 150, 150, 163, 163, 177, 177, 210, 210, 226, 226, 268, 268, 272, 272, 284, 284, 290, 290, 308, 308, 354, 354, 370, 370]}, "(0, 0, ζ)": {"ζ = 0": [0, 0, 0, 38, 55, 56, 59, 61, 62, 67, 70, 72, 88, 91, 93, 99, 108, 111, 121, 126, 134, 135, 138, 143, 151, 153, 160, 170, 180, 185, 188, 193, 223, 246, 256, 268, 270, 281, 283, 288, 293, 297, 318, 333, 334, 345, 369, 369], "ζ = 1/4*": [23, 25, 37, 45, 51, 56, 58, 60, 65, 70, 71, 77, 88, 90, 94, 98, 108, 118, 124, 128, 135, 138, 145, 146, 151, 156, 161, 163, 170, 185, 190, 212, 215, 236, 251, 265, 275, 282, 283, 285, 292, 296, 319, 330, 332, 340, 370, 370], "ζ = 1/2": [42, 42, 45, 45, 52, 52, 58, 58, 68, 68, 84, 84, 85, 85, 96, 96, 113, 113, 134, 134, 137, 137, 149, 149, 157, 157, 163, 163, 175, 175, 199, 199, 223, 223, 254, 254, 279, 279, 284, 284, 293, 293, 324, 324, 332, 332, 371, 371]}}, "density_of_states": {"bin_width_cm-1": 20, "percent_of_modes": [0, 2, 11, 12, 8, 4, 8, 8, 6, 4, 4, 2, 3, 4, 10, 3, 2, 3, 4]}, "mean_frequency_cm-1": 172, "mean_frequency_by_element_cm-1": {"Ca": 170, "Bi": 69, "F": 277}, "debye_temperature_of_the_mean_frequency_K": 329, "widest_gap_cm-1": 0, "zero_point_energy_meV_per_atom": 31.9, "vibrational_free_energy_meV_per_atom": {"50 K": 31, "100 K": 26, "200 K": 5, "298 K": -27, "600 K": -167, "1000 K": -412}, "vibrational_entropy_J_per_K_mol_atoms": {"50 K": 5.2, "100 K": 13.6, "200 K": 26.6, "298 K": 35.5, "600 K": 52.3, "1000 K": 64.9}, "isochoric_heat_capacity_J_per_K_mol_atoms": {"50 K": 8.5, "100 K": 15.6, "200 K": 21.4, "298 K": 23.2, "600 K": 24.5, "1000 K": 24.8}, "isochoric_specific_heat_at_298_K_J_per_g_K": 0.301, "mean_on_site_force_constant_N_per_m": {"Ca": 83, "Bi": 70, "F": 92}, "rms_displacement_along_one_axis_at_298_K_Å": {"Ca": 0.12, "Bi": 0.105, "F": 0.103}, "rms_displacement_along_one_axis_at_0_K_Å": {"Ca": 0.056, "Bi": 0.037, "F": 0.061}, "rms_displacement_by_axis_at_298_K_Å": {"Ca": {"a": 0.104, "b": 0.11, "c": 0.144}, "Bi": {"a": 0.091, "b": 0.1, "c": 0.121}, "F": {"a": 0.104, "b": 0.101, "c": 0.106}}}, "structure": {"cell": {"a": 9.001, "b": 6.67, "c": 7.064, "beta": 101.91}, "sites": [["Ca", "4e", 0.0428, 0.2398, 0.3807], ["Ca", "4e", 0.3574, 0.5064, 0.2185], ["Bi", "4e", 0.2821, 0.5113, 0.688], ["F", "4e", 0.0993, 0.0449, 0.6561]], "relaxed_in": "r²SCAN+rVV10", "starting_structure": "a calculated one from the Alexandria database"}, "ground_state": {"method": "r²SCAN+rVV10", "program": "dft", "energy_above_hull_meV_per_atom": 18, "magnetic_order": "none"}, "notes_on_the_results": {"notes": ["The zone's boundary is listed only where a wave doubles the cell. The softest mode there has 79% of its kinetic energy on Bi and 15% on Ca, and moves the atoms mostly along c.", "The spectrum has no gap wider than 6 cm⁻¹."]}, "run_times": {"this_property": ["r²SCAN+rVV10 single point, 109 runs: from 14 s (16 atoms, 64 k-points) to 52 s (32 atoms, 32 k-points) on 16 vCPUs (AMD EPYC), summing to 58 min.", "r²SCAN DFPT permittivity and Born charges with their ground state (16 atoms, 60 k-points, further k-points of its own for the field's response): 2.4 min on 16 vCPUs (AMD EPYC).", "phonopy, phonon spectrum and thermal properties from given force constants (16 atoms): 7 s on 4 vCPUs (Intel Xeon).", "phonopy, phonon density of states from given force constants (16 atoms): 2 s on 4 vCPUs (Intel Xeon).", "phonopy, phonon dispersion from given force constants (16 atoms): 1 s on 4 vCPUs (Intel Xeon).", "Together these used 16 vCPU-hours."]}}